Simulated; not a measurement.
{"formula": "BaSrPtAg", "space_group": "F-43m", "property": "relaxed structure and formation energy", "method": {"name": "r²SCAN", "program": "our DFT code", "known_error": "On alloys and other crystals with few anions or none in our tests, it missed measured formation enthalpies by 0.05 eV per atom and volumes by 1.5% on average. Its competing phases and elements may have used any of our builds. Put on one zero, their energies agreed within 0.13 meV per atom in nine of ten, but about one magnetic run in fifty ended in another state."}, "notes": ["A learned potential took the relaxation's first steps, and DFT finished it. No distortion of lower symmetry was looked for, except any that an order of spins or orbitals brings, so the crystal may be unstable against one.", "The values with spin–orbit coupling rest on a further run, with no atom moved. All the others leave it out. In our tests on six compounds, our DFT code and VASP differed by 0.01 eV per atom on average in the coupling's effect on the formation energy.", "The hull is built from a list of measured and predicted phases of these elements, in the same method. Most of those were relaxed by a learned potential and then loosely by DFT, which in a few left the potential's cell as it was.", "In our tests the cohesive energies of 22 transition metals missed by 0.4 eV per atom on average, and a compound carries its elements' errors in proportion.", "The states at the Fermi level are averaged over about 0.1 eV.", "The formation energy is relative to bcc Ba, fcc Sr (ferromagnetic in r²SCAN, unlike the real metal; the moments lower that metal by about 8 meV per Sr atom), fcc Pt and fcc Ag.", "Our list of phases has no other structure of this formula, so none was compared."], "structure": {"cell": {"a": 7.692}, "sites": [["Ba", "4a", 0, 0, 0], ["Sr", "4b", 0.5, 0.5, 0.5], ["Pt", "4c", 0.25, 0.25, 0.25], ["Ag", "4d", 0.75, 0.75, 0.75]], "relaxed_in": "r²SCAN", "before_relaxation": {"source": "a calculated one from the Alexandria database", "space_group": "F-43m", "cell": {"a": 7.76}, "sites": [["Ba", "4a", 0, 0, 0], ["Sr", "4b", 0.5, 0.5, 0.5], ["Pt", "4c", 0.25, 0.25, 0.25], ["Ag", "4d", 0.75, 0.75, 0.75]]}}, "values": {"formation_energy_eV_per_atom": -0.507, "energy_above_hull_meV_per_atom": 105, "cohesive_energy_eV_per_atom": 3.6, "band_gap_eV": 0.0, "states_at_fermi_level_per_eV_per_atom": 0.55, "unenhanced_sommerfeld_coefficient_mJ_per_K2_per_mol_of_atoms": 1.3, "density_g_per_cm3": 7.7, "volume_Å3_per_atom": 28.44, "magnetic_order": "none", "formation_energy_with_spin_orbit_eV_per_atom": -0.472, "band_gap_with_spin_orbit_eV": 0.0, "states_at_fermi_level_with_spin_orbit_per_eV_per_atom": 0.56, "dimensions_of_bonding": 3, "is_polar": false, "nearest_neighbours_Å": {"Ba–Ag": 3.33, "Ba–Pt": 3.33, "Sr–Pt": 3.33}, "neighbours": {"Ba": "4 Pt at 3.33 Å, 4 Ag at 3.33 Å and 6 Sr at 3.85 Å", "Sr": "4 Pt at 3.33 Å, 4 Ag at 3.33 Å and 6 Ba at 3.85 Å", "Pt": "4 Sr at 3.33 Å and 4 Ba at 3.33 Å", "Ag": "4 Ba at 3.33 Å and 4 Sr at 3.33 Å"}, "shortest_distances_of_other_pairs_Å": {"Pt–Ag": 3.85}, "lowest_mixture_of_other_formulas": [{"formula": "Sr2PtAg", "space_group": "P2_1/m", "share_of_atoms": 0.5, "formation_energy_eV_per_atom": -0.621, "structure_is_from": "OQMD"}, {"formula": "BaAg2", "space_group": "P6/mmm", "share_of_atoms": 0.188, "formation_energy_eV_per_atom": -0.291, "structure_is_from": "the Materials Project"}, {"formula": "Ba2Pt", "space_group": "R-3m", "share_of_atoms": 0.188, "formation_energy_eV_per_atom": -0.723, "structure_is_from": "Alexandria"}, {"formula": "BaPt", "space_group": "P6_3/mmc", "share_of_atoms": 0.125, "formation_energy_eV_per_atom": -0.893, "structure_is_from": "the Materials Project"}], "energy_above_that_mixture_meV_per_atom": 105}, "notes_on_the_results": {"notes": ["The BaAg₂ in the mixture lies 7 meV per atom below a measured form, which is in space group Imma (COD 2009180).", "No lower state came from starting with parallel spins."]}, "run_times": {"relaxation_and_ground_state": ["The learned potential PET-MAD, first guess at the structure, which DFT may not use (4 atoms): 10 s on 4 vCPUs (AMD EPYC).", "Our DFT code, r²SCAN single point, 4 runs (4 atoms): from 8 s (5×5×5 k-mesh, spin-polarised) to 12 s (7×7×7 k-mesh, spin-polarised, light settings) on 4 vCPUs (Intel Xeon), summing to 36 s.", "Our DFT code, r²SCAN relaxation, 2 runs (4 atoms, 4 steps): 10 s (7×7×7 k-mesh) and 21 s (12×12×12 k-mesh) on 4 vCPUs (Intel Xeon).", "Our DFT code, r²SCAN single point with band energies (4 atoms, 7×7×7 k-mesh, bands at 72 k-points): 14 s on 4 vCPUs (Intel Xeon).", "Our DFT code, r²SCAN single point with density of states (4 atoms, 11×11×11 k-mesh): 18 s on 4 vCPUs (Intel Xeon).", "Our DFT code, r²SCAN+SOC single point with density of states (4 atoms, 11×11×11 k-mesh): 16 s on 16 vCPUs (Intel Xeon).", "Together these used 12 vCPU-minutes."]}}